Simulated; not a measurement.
{"formula": "WCrMn2Fe2Al2", "space_group": "P-4m2", "property": "magnetic ground state among collinear orders", "method": {"name": "r²SCAN", "program": "dft", "known_error": "On metals of V to Ni other than oxides and halides in our tests, it told rightly whether a magnet has a net moment or is an antiferromagnet in 82 of 96, made strong magnets' net moments 14% too large on average, and gave moments to 13 of 22 that have no magnetic order. Its competing phases and elements may have used any of our builds. Put on one zero, their energies agreed within 0.13 meV per atom in nine of ten, but about one magnetic run in fifty ended in another state."}, "notes": ["The moments are spins alone, and a site's is that within a sphere whose radius is about 0.4 of its atom's shortest bond.", "The values with spin–orbit coupling rest on a further run, with no atom moved and the spins started along c. All the others leave it out.", "r²SCAN puts the magnetic metals Cr, Fe and Co too low in energy beside many of their compounds, so one that has been made can seem unstable, most of all where that element is among its competing phases.", "Plain r²SCAN's moments in the antiferromagnetic metals that we tested were about right where the measured ones are large, but 1 to 2 μB too high where those are about 2 μB or less. Plain r²SCAN also gives moments, small or large, to many metals that have no magnetic order."], "caution": "Some of these results are doubtful; see the notes after them.", "structure": {"cell": {"a": 4.184, "c": 6.2}, "sites": [["W", "1a", 0, 0, 0], ["Cr", "1c", 0.5, 0.5, 0.5], ["Mn", "2g", 0, 0.5, 0.2554], ["Fe", "2g", 0, 0.5, 0.7583], ["Al", "1b", 0.5, 0.5, 0], ["Al", "1d", 0, 0, 0.5]], "relaxed_in": "r²SCAN", "starting_structure": "a calculated one from the Open Quantum Materials Database"}, "values": {"magnetic_order": "antiferromagnetic", "kind_of_order_is_decided_in_this_method": true, "net_moment_μB_per_formula_unit": 0.0, "site_moments_μB": {"Cr": [2.95, -2.95], "Mn": [3.26, -3.26], "Fe": [2.61, -2.61]}, "with_spin_orbit": {"sizes_of_spin_moments_μB": {"Cr": 2.95, "Mn": 3.26, "Fe": 2.6}}, "without_it_on_the_same_k_points": {"sizes_of_spin_moments_μB": {"Cr": 2.95, "Mn": 3.26, "Fe": 2.6}}, "list_of_orders": [{"order": "the ground state's order (spins opposed in all of the Cr–Mn pairs at 2.58 Å, all of the Cr–Fe pairs at 2.63 Å, all of the Fe–Mn pairs at 3.08 Å and none at 3.12 Å)", "energy_meV_per_magnetic_atom": -179}, {"order": "Cr opposed to Mn and Fe (spins opposed in all of the Cr–Mn pairs at 2.58 Å, all of the Cr–Fe pairs at 2.63 Å, none of the Fe–Mn pairs at 3.08 Å and none at 3.12 Å)", "energy_meV_per_magnetic_atom": -105}, {"order": "Cr and Fe opposed to Mn (spins opposed in all of the Cr–Mn pairs at 2.58 Å, none of the Cr–Fe pairs at 2.63 Å, all of the Fe–Mn pairs at 3.08 Å and all at 3.12 Å) (1.1 μB on Fe)", "energy_meV_per_magnetic_atom": -24}, {"order": "parallel spins on Mn and Fe with W opposed (0.2 μB on Cr)", "energy_meV_per_magnetic_atom": 0}, {"order": "Cr and Mn opposed to Fe (spins opposed in none of the Cr–Mn pairs at 2.58 Å, all of the Cr–Fe pairs at 2.63 Å, all of the Fe–Mn pairs at 3.08 Å and all at 3.12 Å) (1.7 μB on Fe)", "energy_meV_per_magnetic_atom": 147}]}, "ground_state": {"method": "r²SCAN", "program": "dft", "energy_above_hull_meV_per_atom": 112}, "notes_on_the_results": {"notes": ["By their coarse meshes of k-points, the list's energies can be several meV off.", "Spins are opposed in all of the Cr–Mn pairs at 2.58 Å and in all of the Cr–Fe pairs at 2.63 Å. The spins form alternating (001) layers, 1.6 to 3.1 Å apart.", "This is the lowest state found from 30 collinear starts. The list's distances and energies, per Cr or Mn or Fe atom, are from rougher runs with fewer k-points, on one structure close to the final one. With the two compared states relaxed and with the full k-points, this state lies 70 meV per Cr or Mn or Fe atom below the state that parallel spins led to. Some spins of a parallel start turned over by themselves, so there is no relaxed parallel state to compare with. The list leaves out further states, from +16.4 up."]}}